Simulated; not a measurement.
{"formula": "ScMg2Rh5P2", "space_group": "P4/mbm", "property": "relaxed structure and formation energy", "method": {"name": "r²SCAN", "program": "dft", "known_error": "On compounds other than oxides and halides in our tests, it missed measured formation enthalpies by 0.06 eV per atom and volumes by 1.6% on average. Its competing phases and elements may have used any of our builds. Put on one zero, their energies agreed within 0.13 meV per atom in nine of ten, but about one magnetic run in fifty ended in another state."}, "notes": ["A learned potential took the relaxation's first steps, and DFT finished it. No distortion of lower symmetry was looked for, except any that an order of spins or orbitals brings, so the crystal may be unstable against one.", "The hull is built from a list of measured and predicted phases of these elements, in the same method. Most of those were relaxed by a learned potential and then loosely by DFT, which in a few left the potential's cell as it was.", "In our tests the cohesive energies of 22 transition metals missed by 0.4 eV per atom on average, and a compound carries its elements' errors in proportion.", "The states at the Fermi level are averaged over about 0.1 eV.", "A label such as Rh1 counts that element's sites, in the structure's order.", "Our list of phases has no other structure of this formula, so none was compared."], "values": {"formation_energy_eV_per_atom": -0.795, "energy_above_hull_meV_per_atom": 93, "cohesive_energy_eV_per_atom": 4.94, "band_gap_eV": 0.0, "states_at_fermi_level_per_eV_per_atom": 0.32, "unenhanced_sommerfeld_coefficient_mJ_per_K2_per_mol_of_atoms": 0.74, "density_g_per_cm3": 7.38, "volume_Å3_per_atom": 15.08, "magnetic_order": "none", "dimensions_of_bonding": 3, "is_polar": false, "nearest_neighbours_Å": {"Rh–P": 2.3, "Mg–P": 2.68, "Sc–Rh": 2.74}, "neighbours": {"Sc": "8 Rh at 2.74 Å and 2 Sc at 3.36 Å", "Mg": "3 P (1 at 2.68 and 2 at 2.88 Å) and 6 Rh (2 at 2.87 and 4 at 2.96 Å)", "Rh1": "4 P at 2.39 Å, 4 Rh at 2.77 Å and 4 Mg at 2.87 Å", "Rh2": "2 P at 2.30 Å (94° apart), 2 Sc at 2.74 Å, 4 Rh (1 at 2.77, 1 at 2.82 and 2 at 3.07 Å) and 4 Mg (2 at 2.96 and 2 at 3.06 Å)", "P": "6 Rh (4 at 2.30 and 2 at 2.39 Å) and 3 Mg (1 at 2.68 and 2 at 2.88 Å)"}, "shortest_distances_of_other_pairs_Å": {"Mg–Mg": 3.36, "Sc–Mg": 3.51}, "lowest_mixture_of_other_formulas": [{"formula": "Sc3Rh7P4", "space_group": "C2/m", "share_of_atoms": 0.467, "formation_energy_eV_per_atom": -1.153, "structure_is_from": "Alexandria"}, {"formula": "Mg5Rh6P", "space_group": "Immm", "share_of_atoms": 0.343, "formation_energy_eV_per_atom": -0.612, "structure_is_from": "Alexandria"}, {"formula": "Mg3Rh5P2", "space_group": "P4/mbm", "share_of_atoms": 0.191, "formation_energy_eV_per_atom": -0.736, "structure_is_from": "Alexandria"}], "energy_above_that_mixture_meV_per_atom": 93}, "structure": {"cell": {"a": 9.48, "c": 3.357}, "sites": [["Sc", "2a", 0, 0, 0], ["Mg", "4g", 0.1732, 0.6732, 0], ["Rh", "2c", 0, 0.5, 0.5], ["Rh", "8j", 0.0727, 0.2168, 0.5], ["P", "4g", 0.3733, 0.8733, 0]], "relaxed_in": "r²SCAN", "before_relaxation": {"source": "a calculated one from the Alexandria database", "space_group": "P4/mbm", "cell": {"a": 9.519, "c": 3.399}, "sites": [["Sc", "2a", 0, 0, 0], ["Mg", "4g", 0.1735, 0.6735, 0], ["Rh", "2c", 0, 0.5, 0.5], ["Rh", "8j", 0.073, 0.2154, 0.5], ["P", "4g", 0.3737, 0.8737, 0]]}}, "notes_on_the_results": {"notes": ["Through its 3 P, Mg shares edges with 1 Mg and 2 Rh, and corners with 4 Mg (Mg–P–Mg 126°) and 14 Rh. Through its 4 P, Rh1 shares edges with 4 Mg and 6 Rh, and corners with 4 Mg and 8 Rh (Rh–P–Rh 137°). Through its 2 P, Rh2 shares edges with 2 Rh, and corners with 6 Mg and 6 Rh (Rh–P–Rh 94 to 145°). That count leaves out Sc.", "The formation energy is relative to hcp Sc (ferromagnetic in r²SCAN, unlike the real metal; the moments lower that metal by about 40 meV per Sc atom), hcp Mg, fcc Rh and black P (measured enthalpies usually start from red P or else from white P, which lies higher).", "No lower state came from starting with parallel spins."]}, "run_times": {"relaxation_and_ground_state": ["The learned potential PET-MAD, first guess at the structure, which DFT may not use (20 atoms): 17 s on 4 vCPUs (AMD EPYC).", "r²SCAN single point, 4 runs (20 atoms): from 25 s (108 k-points, light settings) to 51 s (108 k-points, spin-polarised, light settings) on 4 vCPUs (Intel Xeon), summing to 2.8 min.", "r²SCAN single point (20 atoms, 288 k-points): 23 s on 16 vCPUs (Intel Xeon).", "r²SCAN relaxation, 2 runs (20 atoms, 5 steps): 19 s (126 k-points) and 37 s (288 k-points) on 16 vCPUs (Intel Xeon).", "r²SCAN single point with band energies (20 atoms, 144 k-points, bands at 102 k-points): 30 s on 16 vCPUs (Intel Xeon).", "Together these used 41 vCPU-minutes."]}}